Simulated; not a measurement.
{"formula": "LaMgCuSn2", "space_group": "I-4m2", "property": "Bader charges", "method": {"name": "r²SCAN, with Bader's analysis of the density", "program": "our DFT code", "known_error": "In our tests on over 100 crystals, our DFT code's and VASP's mean charges of an element differed by 0.01 e in the median, and by about 0.3 e at most, in perchlorates, where our DFT code's match a calculation with all the electrons."}, "notes": ["A Bader charge is not an oxidation state: in a salt it's usually smaller, and in an alloy it also counts how the atoms share the space.", "Our own script averages the atoms' charges, and gives any maximum of the density on a bond between two like atoms of a non-metal or metalloid to those atoms.", "Electrons between the atoms, as in an electride, count as an atom's unless the density has a maximum there.", "The values leave out spin–orbit coupling."], "structure": {"cell": {"a": 4.497, "c": 11.906}, "sites": [["La", "2a", 0, 0, 0], ["Mg", "2c", 0, 0.5, 0.25], ["Cu", "2d", 0, 0.5, 0.75], ["Sn", "4e", 0, 0, 0.3813]], "relaxed_in": "r²SCAN", "starting_structure": "a calculated one from the Alexandria database"}, "values": {"mean_charges_e": {"La": 1.46, "Mg": 1.53, "Cu": -0.37, "Sn": -1.3}, "mean_basin_volumes_Å3": {"La": 25.4, "Mg": 6.7, "Cu": 19.7, "Sn": 34.3}}, "ground_state": {"method": "r²SCAN", "program": "our DFT code", "energy_above_hull_meV_per_atom": 83, "magnetic_order": "none"}, "run_times": {"this_property": ["Our DFT code, r²SCAN single point with Bader charges (5 atoms, 864 k-points): 36 s on 4 vCPUs (Intel Xeon)."]}}